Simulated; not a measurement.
{"series": "CH2C(O)CC(CH)O*, on the clean faces of conductors", "what_changes": "the face", "about": "These values are gathered from the members' own records, and the series may have further members that aren't given here. A pair of members is compared in the methods that have both. The methods disagree on it if two put it in opposite orders, each by more than any stated margin, and it's otherwise too close to tell if one is within that margin. Signs are counted likewise. A percentage is null where the mean size is within the margin. Agreement between methods doesn't show that they're right.", "quantities": [{"quantity": "the energy of 5 CH4(g) + 2 H2O(g) → CH2C(O)CC(CH)O* + 10.5 H2(g), in eV", "methods_and_checks": ["Plane-wave PAW DFT. rev-vdW-DF2 made the structures and vibrations, from starts that learned potentials proposed, and r²SCAN+rVV10, optB88-vdW and RPBE are single points on those structures. optB88-vdW is close kin to rev-vdW-DF2, so their agreement shows little, and RPBE has no dispersion, so it binds large fragments too weakly. A star marks what is adsorbed. Each fragment is alone in its cell on a clean face, where a film that grows is crowded and rough. Energies are electronic, with no zero-point energy unless they say so. Against 9 binding energies of H, O and small molecules on Ru, Rh and Ir, derived from measurements, the mean absolute error was 0.33 eV (29% of the mean size) in rev-vdW-DF2, 0.49 (43%) in r²SCAN+rVV10, 0.33 (29%) in optB88-vdW and 0.29 (25%) in RPBE. In rev-vdW-DF2, all of them were too strong. RPBE's error is mostly that of NH₃ and two alkanes, which it binds too weakly or not at all. In rev-vdW-DF2, 7 differences between them of over 0.2 eV (0.61 on average) were 25% off, and 100% had the right sign. So rev-vdW-DF2 missed our pass mark (0.2 eV and 25%, with differences under 50% off and 85% right in sign). Trends between faces are barely tested. No measured case had a halogen, a precursor or a large ligand, or was on Mo or a compound."], "members": [{"member": "Ir(211)", "rev-vdW-DF2": 5.01, "r²SCAN+rVV10": 5.44, "optB88-vdW": 5.03, "RPBE": 7.49}, {"member": "Mo(110)", "rev-vdW-DF2": 4.12, "r²SCAN+rVV10": 4.59, "optB88-vdW": 4.16, "RPBE": 6.74}], "agreement": {"margin": 0.05, "all methods but RPBE": {"on_each_member's_sign": {"agree": 2, "disagree": 0}, "on_each_pair's_order": {"agree": 1, "disagree": 0}}, "all methods": {"on_each_member's_sign": {"agree": 2, "disagree": 0}, "on_each_pair's_order": {"agree": 1, "disagree": 0}}, "r²SCAN+rVV10 against rev-vdW-DF2": {"on_each_member's_sign": {"agree": 2, "disagree": 0}, "on_each_pair's_order": {"agree": 1, "disagree": 0}, "mean_difference": 0.45, "mean_absolute_difference_as_percent_of_the_mean_size": 9.9, "mean_absolute_difference_in_changes_between_members_as_percent_of_their_mean_size": 4.5}, "optB88-vdW against rev-vdW-DF2": {"on_each_member's_sign": {"agree": 2, "disagree": 0}, "on_each_pair's_order": {"agree": 1, "disagree": 0}, "mean_difference": 0.03, "mean_absolute_difference_as_percent_of_the_mean_size": 0.7, "mean_absolute_difference_in_changes_between_members_as_percent_of_their_mean_size": 2.2}, "RPBE against rev-vdW-DF2": {"on_each_member's_sign": {"agree": 2, "disagree": 0}, "on_each_pair's_order": {"agree": 1, "disagree": 0}, "mean_difference": 2.55, "mean_absolute_difference_as_percent_of_the_mean_size": 55.9, "mean_absolute_difference_in_changes_between_members_as_percent_of_their_mean_size": 15.7}}}]}